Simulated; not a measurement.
{"formula": "PdAg5Au2", "space_group": "Cm", "property": "Mössbauer parameters", "of": {"nucleus": "197Au"}, "method": {"name": "r²SCAN", "program": "dft", "known_error": "Those of linear gold(I) were 11 to 38% too small, and those of square-planar gold(III) up to 1.9 mm/s off, most of all where the measured one is near zero."}, "notes": ["Spin–orbit coupling is left out, which can move the gradients at and beside Au. In our tests it moved some heavy elements' by next to nothing, and Bi's in Bi₂Se₃ by over half.", "The remaining notes are on the crystal's structure and ground state.", "The crystal lies 11 meV per atom above another structure of this formula, one from Alexandria in space group Pbam."], "caution": "Some of these results are doubtful; see the notes after them.", "values": {"sites": {"Au1": {"isomer_shift_mm_per_s": null, "quadrupole_splitting_mm_per_s": -0.79, "Vzz_1e21_V_per_m2": -7.1, "asymmetry": 0.52, "Vzz_axis": "along b (towards a neighbouring Pd)"}, "Au2": {"isomer_shift_mm_per_s": null, "quadrupole_splitting_mm_per_s": -0.26, "Vzz_1e21_V_per_m2": -2.44, "asymmetry": 0.39, "Vzz_axis": "at 30° to its shortest bond (to Pd)"}}}, "structure": {"cell": {"a": 9.528, "b": 5.748, "c": 4.973, "beta": 90.04}, "sites": [["Pd", "2a", 0, 0, 0], ["Ag", "2a", 0.2499, 0, 0.6695], ["Ag", "4b", 0.0015, 0.2475, 0.4991], ["Ag", "4b", 0.2509, 0.2488, 0.1663], ["Au", "2a", 0.5012, 0, 0.9993], ["Au", "2a", 0.7531, 0, 0.6679]], "relaxed_in": "r²SCAN", "starting_structure": "a calculated one from the Alexandria database"}, "ground_state": {"method": "r²SCAN", "program": "dft", "energy_above_hull_meV_per_atom": 11, "magnetic_order": "none"}, "notes_on_the_results": {"notes": ["The parameters are for atoms at rest. Velocities are for the γ ray of 77.3 keV. The splitting has the sign of eQVzz, for the ground level's tabulated quadrupole moment Q of +547 mb (Stone, IAEA, INDC(NDS)-0833, 2021). A site's number counts its element's sites in the structure's order.", "At Au1 the isomer shift comes out as +1.22 mm/s.", "At Au2 the isomer shift comes out as +1.24 mm/s.", "At Au2, a coarser mesh of k-points changes the quadrupole splitting by 0.02 mm/s.", "By Löwdin's projections in the DFT code, Au1's d orbitals hold 9.79 electrons, and dxy + dx²−y² − (dxz + dyz)/2 − dz² is +0.01, with z along the axis of Vzz; Au2's d orbitals hold 9.80 electrons, and dxy + dx²−y² − (dxz + dyz)/2 − dz² is 0.00, with z along the axis of Vzz. These counts move charge from anions to cations, so they compare only between sites with like neighbours, and to about 0.03 electron. A positive imbalance makes Vzz more positive, but uneven p orbitals, which aren't counted, often outweigh it.", "The isomer shift is against a source in Pt, from the density at the nucleus by a straight line that is fitted to the measured shifts of 12 sites. It misses those by nearly a fifth of their range, so the shift isn't given as a value."]}, "run_times": {"this_property": ["r²SCAN single point with electric field gradients (8 atoms, 2,880 k-points): 83 s on 16 vCPUs (Intel Xeon).", "r²SCAN single point with electric field gradients on a coarser k-mesh as a check (8 atoms, 1,344 k-points): 90 s on 4 vCPUs (Intel Xeon).", "r²SCAN single point (8 atoms, 672 k-points): 25 s on 16 vCPUs (AMD EPYC).", "Together these used 35 vCPU-minutes."]}}